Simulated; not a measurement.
{"material": "LuNiGe3", "space_group": "Cmmm (65)", "method": "Plane-wave PAW DFT in our DFT code, on a perfect, fully ordered crystal, which may really be disordered, or stable only at another pressure or temperature. The main method, r²SCAN, relaxed it at 0 K within its space group, and searched its primitive cell for a lower electronic or magnetic state. Its Fermi surface is in r²SCAN, PBEsol, LAK (the meta-GGA of Lebeda, Aschebrock and Kümmel), HSE06 and r²SCAN with spin–orbit coupling, all from that structure and any moments, with no further search. Spin–orbit coupling is left out unless it's named. The interpolated bands were cut into sheets at a row of energies, for a thermal mean at 295 K, and Chambers's formula was summed over the electrons' semiclassical orbits on them, without magnetic breakdown. Except in any section on phonons, the scattering isn't calculated. Every state is assumed to have either the same mean free path λ or the same relaxation time, whose size then cancels from the weak-field Hall coefficient. In r²SCAN, LAK and r²SCAN with spin–orbit coupling the sheets are the program's coarser ones, since the run with the usual ones failed. The Hall tensors for assumed scattering in r²SCAN, LAK and r²SCAN with spin–orbit coupling, at 295 K, and any bands' parts of them, come instead from further runs, in which our own code summed the weak-field limit of Chambers's formula over the sheets' triangles, with no orbits. Those sheets were cut at the usual accuracy, though in LAK and r²SCAN with spin–orbit coupling without the program's optional refinement.", "definitions": "The Hall tensor R is that of E = (R B) × J, and is negative for electrons. Its mean is a third of its trace. The Hall density is 1/|eR|, from that mean, and counts the carriers only for a single round pocket. ρλ is the resistivity times an equal path, and its mean is that of the mean conductivity. The Hall mobility is the size of the mean R over the mean resistivity, so in an anisotropic metal it mixes directions. It's left out where the anisotropy is extreme, or puts it above the mobility for every choice of axes. The ballistic conductance is per area of the named plane. x lies along a, y in the plane of a and b, and z at right angles to both.", "tests": "Our tests, as shares of a Hall tensor's largest component (or of 0.5e-10 m³/C, if that is more), for assumed scattering: in the main method, finer meshes and sheets moved about 4,000 metals' tensors at 0 K by a median 0.3%, about one in 100 by over 10%, and the worst by 56%. Our own sum over the triangles stands in for the orbits where the usual sheets failed, where ρλ differs over tenfold between directions, or where the tensors at 0 and 295 K lie very far apart. In PBEsol, VASP with BoltzTraP2 repeated 131 cells of up to 8 atoms within a median 2.5% for equal paths and 5% for equal times, though a tenth were over about 20% off, and the worst 73%. The finer settings moved the mean transverse magnetoresistance at 100 T nm by a median 0.3% of itself and up to 20%, where it's over 0.001%. HSE06's k-mesh is twice as coarse as the others', and neither it nor the phonons' meshes were tested.", "lab_check": "Our Hall coefficients missed their lab check, which was fixed beforehand for equal paths. In 15 nonmagnetic compounds at room temperature, two of them silicides and none an aluminide, the main method's differed from the measured ones by a median 59%, with one sign wrong, and 5 of 14 elements' signs were wrong too. For equal times the compounds' differed by 57%, with no sign wrong. With the phonons' own scattering they differed by 39%, with no sign wrong, in the 14 that gave a value. Most of the measurements are of films or were read off figures, and three doubtful ones were left out. Other studies of three of our worst misses, which we looked for only afterwards, differ from those used by up to tenfold and lie nearer to ours, so these figures may overstate our errors up to twofold.", "doubts": ["Some of these results are doubtful; see the notes after them."], "with_the_phonons'_scattering": "Its phonons weren't calculated, so its stability is unchecked too.", "Hall_coefficient_at_295_K_for_assumed_scattering_1e-10_m3_C": {"r²SCAN": {"equal_mean_free_paths": {"field along a": -0.644, "field along b": 4.42, "field along c": -2.2, "mean": 0.527}, "equal_relaxation_times": {"field along a": 1.33, "field along b": 2.35, "field along c": 1.32, "mean": 1.67}}, "PBEsol": {"equal_mean_free_paths": {"field along a": -0.601, "field along b": 3.5, "field along c": -2.82, "mean": 0.025}, "equal_relaxation_times": {"field along a": 1.34, "field along b": 2.23, "field along c": 1.01, "mean": 1.53}}, "LAK": {"equal_mean_free_paths": {"field along a": -0.83, "field along b": 4.99, "field along c": -1.39, "mean": 0.926}, "equal_relaxation_times": {"field along a": 0.912, "field along b": 2.61, "field along c": 1.77, "mean": 1.76}}, "HSE06": {"equal_mean_free_paths": {"field along a": -0.681, "field along b": 4.66, "field along c": -2.7, "mean": 0.426}, "equal_relaxation_times": {"field along a": 1.68, "field along b": 2.4, "field along c": 1.13, "mean": 1.74}}, "r²SCAN with spin–orbit coupling": {"equal_mean_free_paths": {"field along a": -0.614, "field along b": 4.56, "field along c": -1.95, "mean": 0.664}, "equal_relaxation_times": {"field along a": 1.37, "field along b": 2.42, "field along c": 1.61, "mean": 1.8}}}, "its_mean_for_equal_paths": {"sign": "It's within 0.05e-10 m³/C of zero in at least one method, so its sign is unsure.", "range_across_methods_1e-10_m3_C": 0.901, "as_percent_of_their_mean_size": 180.0}, "from_that_mean": {"r²SCAN": {"sign": "as of holes", "Hall_density_1e22_per_cm3": 11.8, "Hall_density_per_atom": 2.05, "Hall_mobility_for_each_nm_of_path_cm2_V_s": 0.257}, "LAK": {"sign": "as of holes", "Hall_density_1e22_per_cm3": 6.74, "Hall_density_per_atom": 1.17, "Hall_mobility_for_each_nm_of_path_cm2_V_s": 0.443}, "r²SCAN with spin–orbit coupling": {"sign": "as of holes", "Hall_density_1e22_per_cm3": 9.4, "Hall_density_per_atom": 1.63, "Hall_mobility_for_each_nm_of_path_cm2_V_s": 0.321}}, "by_band_in_r²SCAN_for_equal_paths": {"about": "The bands near the Fermi level, upwards in energy, but for those with next to no part. Two that a screw axis sticks together on a face of the zone count as one.", "bands": [{"percent_of_the_conductivity": 18.3, "part_of_the_mean_Hall_coefficient_1e-10_m3_C": 3.36}, {"percent_of_the_conductivity": 51.2, "part_of_the_mean_Hall_coefficient_1e-10_m3_C": -1.45}, {"percent_of_the_conductivity": 30.5, "part_of_the_mean_Hall_coefficient_1e-10_m3_C": -1.39}]}, "magnetoresistance": {"about": "The rise of the resistivity in a field, in % and to no finer than 0.001, for equal paths. It depends only on the field times the path. A mean is over fields and currents along x, y and z. These values have no lab check.", "transverse_mean": {"r²SCAN": {"100 T nm": 2.4, "1000 T nm": 63.0}, "PBEsol": {"100 T nm": 2.6, "1000 T nm": 66.0}, "LAK": {"100 T nm": 2.5, "1000 T nm": 62.0}, "HSE06": {"100 T nm": 2.4, "1000 T nm": 62.0}, "r²SCAN with spin–orbit coupling": {"100 T nm": 2.3, "1000 T nm": 62.0}}, "longitudinal_mean": {"r²SCAN": {"100 T nm": 0.87, "1000 T nm": 15.0}, "PBEsol": {"100 T nm": 0.9, "1000 T nm": 16.0}, "LAK": {"100 T nm": 0.89, "1000 T nm": 16.0}, "HSE06": {"100 T nm": 0.87, "1000 T nm": 16.0}, "r²SCAN with spin–orbit coupling": {"100 T nm": 0.79, "1000 T nm": 15.0}}, "in_r²SCAN_at_100_T_nm": {"field along x": {"current along x": 0.47, "current along y": 3.0, "current along z": 0.71}, "field along y": {"current along x": 3.6, "current along y": 1.7, "current along z": 2.2}, "field along z": {"current along x": 1.6, "current along y": 3.6, "current along z": 0.44}}}, "Fermi_surface": {"r²SCAN": {"rho_lambda_1e-16_ohm_m2": {"along a": 15.0, "along b": 54.2, "along c": 16.4, "mean": 20.5}, "mean_speed_1e5_m_s": 7.79, "ballistic_conductance_1e15_S_m2": {"(001)": 0.43, "(100)": 0.462, "(010)": 0.201, "(110)": 0.455, "(101)": 0.413, "(011)": 0.425, "(111)": 0.411}}, "PBEsol": {"rho_lambda_1e-16_ohm_m2": {"along a": 14.9, "along b": 49.0, "along c": 15.5, "mean": 19.7}, "mean_speed_1e5_m_s": 7.25, "ballistic_conductance_1e15_S_m2": {"(001)": 0.449, "(100)": 0.469, "(010)": 0.216, "(110)": 0.462, "(101)": 0.432, "(011)": 0.443, "(111)": 0.43}}, "LAK": {"rho_lambda_1e-16_ohm_m2": {"along a": 15.4, "along b": 56.7, "along c": 16.3, "mean": 20.9}, "mean_speed_1e5_m_s": 7.99, "ballistic_conductance_1e15_S_m2": {"(001)": 0.428, "(100)": 0.449, "(010)": 0.196, "(110)": 0.442, "(101)": 0.407, "(011)": 0.422, "(111)": 0.405}}, "HSE06": {"rho_lambda_1e-16_ohm_m2": {"along a": 15.2, "along b": 57.7, "along c": 16.4, "mean": 20.8}, "mean_speed_1e5_m_s": 9.24, "ballistic_conductance_1e15_S_m2": {"(001)": 0.429, "(100)": 0.454, "(010)": 0.194, "(110)": 0.447, "(101)": 0.409, "(011)": 0.422, "(111)": 0.407}}, "r²SCAN with spin–orbit coupling": {"rho_lambda_1e-16_ohm_m2": {"along a": 15.3, "along b": 54.4, "along c": 16.4, "mean": 20.7}, "mean_speed_1e5_m_s": 7.7, "ballistic_conductance_1e15_S_m2": {"(001)": 0.429, "(100)": 0.455, "(010)": 0.2, "(110)": 0.448, "(101)": 0.409, "(011)": 0.423, "(111)": 0.407}}}, "at_0_K": {"Hall_coefficient_1e-10_m3_C": {"r²SCAN": {"equal_mean_free_paths": {"field along a": 0.107, "field along b": 5.26, "field along c": -1.69, "mean": 1.23}, "equal_relaxation_times": {"field along a": 1.25, "field along b": 2.4, "field along c": 1.28, "mean": 1.64}}}, "largest_change_of_a_component_with_finer_meshes_and_sheets_in_r²SCAN": {"equal_mean_free_paths": {"1e-10_m3_C": 0.006, "percent_of_the_largest_component": 0.1}, "equal_relaxation_times": {"1e-10_m3_C": 0.015, "percent_of_the_largest_component": 0.6}}}, "copper_calculated_likewise": {"Hall_coefficient_at_295_K_1e-10_m3_C": {"with_the_phonons'_scattering": {"r²SCAN": -0.399, "PBEsol": -0.389, "RPBE": -0.477}, "equal_mean_free_paths": {"r²SCAN": -0.357, "PBEsol": -0.358, "LAK": -0.35, "HSE06": -0.375}, "equal_relaxation_times": {"r²SCAN": -0.452, "PBEsol": -0.453, "LAK": -0.444, "HSE06": -0.472}}, "transverse_magnetoresistance_at_100_T_nm_percent": {"r²SCAN": 0.027, "PBEsol": 0.027, "LAK": 0.027, "HSE06": 0.028}}, "structure_in_r²SCAN": {"conventional_cell": {"lengths_A": [4.0395, 21.3478, 4.0168], "angles_deg": [90.0, 90.0, 90.0]}, "primitive_vectors_A": [[2.0197, -10.6739, 0.0], [2.0197, 10.6739, 0.0], [0.0, 0.0, 4.0168]], "fractional_sites": [["Lu", 0.8313, 0.1687, 0.0], ["Lu", 0.1687, 0.8313, 0.0], ["Ni", 0.6113, 0.3887, 0.5], ["Ni", 0.3887, 0.6113, 0.5], ["Ge", 0.5576, 0.4424, 0.0], ["Ge", 0.4424, 0.5576, 0.0], ["Ge", 0.9422, 0.0578, 0.5], ["Ge", 0.0578, 0.9422, 0.5], ["Ge", 0.7169, 0.2831, 0.5], ["Ge", 0.2831, 0.7169, 0.5]]}, "notes_on_the_results": {"doubts": ["In HSE06 the program warned of a possible lower state, with a gap or unpaired spins, though true metals can get that warning too. None was searched for.", "For a field along at least one axis, the Hall coefficient's sign depends on the scattering.", "In r²SCAN its bands' parts of the mean Hall coefficient for equal paths nearly cancel, so unequal scattering could change even its sign.", "In r²SCAN its ρλ differs 3.6-fold between directions, so a polycrystal's Hall coefficient can lie far from this mean."]}, "run_times": ["r²SCAN relaxation of the crystal, with a search for lower electronic states, in our DFT code (10 atoms): 980 s on 32 vCPUs (Intel Xeon).", "r²SCAN Fermi sheets at 295 K, with their orbits in a magnetic field, in our DFT code, in which at least one calculation stopped for want of memory: 182 s on 16 vCPUs (AMD EPYC).", "r²SCAN Fermi sheets at 295 K, with their orbits in a magnetic field, in our DFT code (10 atoms): 98 s on 16 vCPUs (Intel Xeon).", "r²SCAN Fermi sheets at 0 K, with their orbits in a magnetic field, in our DFT code, 2 runs (10 atoms): 114 to 354 s each on 16 vCPUs (Intel Xeon).", "PBEsol Fermi sheets at 295 K, with their orbits in a magnetic field, in our DFT code (10 atoms): 312 s on 16 vCPUs (AMD EPYC).", "LAK Fermi sheets at 295 K, with their orbits in a magnetic field, in our DFT code, in which at least one calculation stopped for want of memory: 557 s on 16 vCPUs (Intel Xeon).", "LAK Fermi sheets at 295 K, with their orbits in a magnetic field, in our DFT code (10 atoms): 53 s on 16 vCPUs (AMD EPYC).", "HSE06 Fermi sheets at 295 K, with their orbits in a magnetic field, in our DFT code (10 atoms): 1,335 s on 16 vCPUs (Intel Xeon).", "r²SCAN with spin–orbit coupling Fermi sheets at 295 K, with their orbits in a magnetic field, in our DFT code, in which at least one calculation stopped for want of memory: 611 s on 16 vCPUs (Intel Xeon).", "r²SCAN with spin–orbit coupling Fermi sheets at 295 K, with their orbits in a magnetic field, in our DFT code (10 atoms): 451 s on 16 vCPUs (Intel Xeon).", "r²SCAN Fermi sheets at 295 K, for the sum over their triangles, in our DFT code (10 atoms): 540 s on 16 vCPUs (Intel Xeon).", "LAK Fermi sheets at 295 K, for the sum over their triangles, in our DFT code (10 atoms): 88 s on 16 vCPUs (Intel Xeon).", "r²SCAN with spin–orbit coupling Fermi sheets at 295 K, for the sum over their triangles, in our DFT code (10 atoms): 243 s on 16 vCPUs (AMD EPYC)."]}